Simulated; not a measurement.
{"formula": "ScZr5Rh6", "space_group": "Cmmm", "property": "optical response and colour of a metal", "method": {"name": "r²SCAN", "program": "dft", "known_error": "In our tests on 21 metals, its reflectance near 633 nm missed the measured one by 4 percentage points in the median, but by 19 to 28 in copper, TiN and AuAl₂, and in an earlier test by 38 in VN."}, "notes": ["The spectrum is that of independent particles, without local fields or spin–orbit coupling. The free electrons' damping isn't calculated, but taken as 0.1 eV. The transitions between bands are smeared by 0.1 eV, and their lifetimes, which would smooth peaks and dips, are left out.", "A reflectance is a flat surface's at normal incidence, and the colour is that of its mirror reflection in daylight. They and ε are means over polarisations. The film is free-standing and has that mean ε, and the sunlight is AM1.5G. The sphere is far smaller than the wavelength, and a value for a range is a mean over photon energy. The dip is the lowest clear local minimum from 390 to 750 nm, and its place is only rough.", "The lowest plasmon is taken as the first energy at which ε₁ rises through zero with an ε₂ under 2, or under 5 if that zero is sharp. The strongest peak of energy loss can lie far higher. Over 8 eV ε₁ often grazes zero, so the plasmon can be many eV wide, and another zero could have counted. Its energy hasn't been tested against measurement."], "values": {"unscreened_plasma_energy_of_free_electrons_eV": 5.73, "least_unscreened_plasma_energy_over_polarisations_eV": 5.42, "polarisation_of_plasmon_and_onset": "none, as they are those of the mean ε", "lowest_plasmon_eV": 11.37, "interband_onset_eV": null, "reflectance_percent": {"450 nm": 34, "550 nm": 39, "633 nm": 48, "650 nm": 50}, "permittivity_at_633_nm": {"ε1": -2.2, "ε2": 11}, "dip_in_reflectance": {"wavelength_nm": 490, "reflectance_percent": 33}, "interband_ε2": {"0.5 eV": 41, "0.75 eV": 26, "1 eV": 19, "1.25 eV": 18, "1.5 eV": 13, "2 eV": 10, "3 eV": 11, "5 eV": 13}, "plasmonic_quality_−ε1/ε2_at_633_nm": 0.21, "colour_CIELAB": {"L*": 69, "a*": 8, "b*": 7, "C*": 10}, "sunlight_absorbed_by_an_opaque_piece_percent": 40, "daylight_through_a_10_nm_film_percent": 43, "width_of_hyperbolic_range_eV": 0.0, "absorption_of_a_small_sphere_in_water_um2_per_um3": {"400 to 700 nm": 18, "700 to 1350 nm": 6.7}, "mean_interband_ε2_from_800_to_2500_nm": 22}, "structure": {"cell": {"a": 4.674, "b": 14.031, "c": 6.405}, "sites": [["Sc", "2a", 0, 0, 0], ["Zr", "2d", 0, 0, 0.5], ["Zr", "4i", 0, 0.3349, 0], ["Zr", "4j", 0, 0.3335, 0.5], ["Rh", "4l", 0, 0.5, 0.2507], ["Rh", "8n", 0, 0.167, 0.25]], "relaxed_in": "r²SCAN", "starting_structure": "a calculated one from the Alexandria database"}, "ground_state": {"method": "r²SCAN", "program": "dft", "energy_above_hull_meV_per_atom": 62, "magnetic_order": "none"}, "notes_on_the_results": {"notes": ["The free electrons' plasma energy is 5.73 eV (5.9 along a, 5.9 along b and 5.4 along c). The mean ε₁ first rises through zero at 2.20 eV, but with an ε₂ of 9.2 that is too damped to count as a plasmon. The lowest zero that is sharp, or has little loss, is the plasmon at 11.37 eV.", "Up to 8 eV, the mean ε₂ of the transitions between bands has a local peak of 23 at 4.0 eV. It is already over 1 at 0.3 eV, the lowest energy that is looked at, so no onset is given. A clear window, in which it stays under 1 just above the plasmon, is looked for only where the plasmon lies under 5 eV.", "At 633 nm, depending on the polarisation, it reflects 48% along a, 47% along b and 49% along c, a contrast of 2 points.", "Between 0.5 and 5 eV, a small sphere of it in water absorbs with its most prominent peak at 2.23 eV, where its cross-section for each volume is 22 μm² per μm³ and ε is 0.41 + 8.2i for the polarisation that absorbs most. By 5 eV that cross-section has risen further, to 42. The sphere's plasmon needs ε₁ near −3.5 and a small ε₂.", "From 4.08 eV to 4.17 eV, ε₁ is negative for one polarisation and positive for another. But to count as hyperbolic it has to be larger in size than ε₂ in both, and no such range is 0.05 eV wide. Within that stretch it comes nearest at 4.11 eV, where ε is 1.4 + 22i along a, 1.2 + 22i along b and −1.6 + 23i along c."]}, "run_times": {"this_property": ["r²SCAN single point with independent-particle optics (12 atoms, 270 k-points, 135-point k-mesh for the optics, 212 bands, k·p interpolation between the k-points): 2.6 min on 4 vCPUs (Intel Xeon)."]}}